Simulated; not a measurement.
{"formula": "Fe2TiO4", "space_group": "C2/c", "property": "Bader charges", "method": {"name": "r²SCAN+U (U = 2.5 eV on Fe and 1.4 eV on Ti), with Bader's analysis of the density", "program": "our DFT code", "known_error": "In our tests on over 100 crystals, our DFT code's and VASP's mean charges of an element differed by 0.01 e in the median, and by about 0.3 e at most, in perchlorates, where our DFT code's match a calculation with all the electrons."}, "notes": ["A Bader charge is not an oxidation state: in a salt it's usually smaller, and in an alloy it also counts how the atoms share the space.", "Our own script averages the atoms' charges, and gives any maximum of the density on a bond between two like atoms of a non-metal or metalloid to those atoms.", "The remaining notes are on the crystal's structure and ground state.", "In our tests on oxides, the gap in r²SCAN with a U missed measured ones by 0.5 eV on average, and was about as often too wide as too narrow.", "r²SCAN+U can choose the wrong magnetic order, or give one to a crystal that really has none."], "caution": "The crystal's structure or ground state is in some doubt; see the notes after the results.", "structure": {"cell": {"a": 8.281, "b": 8.905, "c": 5.901, "beta": 133.9}, "sites": [["Fe", "4a", 0, 0, 0], ["Fe", "4e", 0, 0.3873, 0.25], ["Ti", "4c", 0.25, 0.25, 0], ["O", "8f", 0.0048, 0.2482, 0.53], ["O", "8f", 0.2435, 0.0313, 1.0011]], "relaxed_in": "r²SCAN+U (U = 2.5 eV on Fe and 1.4 eV on Ti)", "starting_structure": "a calculated one from the Materials Project"}, "values": {"mean_charges_e": {"Fe": 1.46, "Ti": 2.36, "O": -1.32}, "mean_basin_volumes_Å3": {"Fe": 10.5, "Ti": 6.8, "O": 12.6}}, "ground_state": {"method": "r²SCAN+U", "program": "our DFT code", "energy_above_hull_meV_per_atom": 20, "magnetic_order": "ferrimagnetic"}, "notes_on_the_results": {"notes": ["The remaining notes are on the crystal's structure and ground state.", "Another structure of this formula, one built by analogy with a form of Mn₂TiO₄, in space group P4_3, lies 15 meV per atom below the crystal.", "Another structure of this formula, in space group C2/m, lies 9 meV per atom below the crystal.", "One structure of this formula that might lie lower, Fe₂TiO₄ (from the Materials Project, space group Cm, with 56 atoms in its primitive cell), went uncalculated, so the energy above the hull may be too low.", "The lowest calculated mixture of competing phases rests on the fitted energy of Fe, with which that metal's compounds are usually off by 0.1 eV for each of its atoms, and seldom by over 0.3. Alloys and other metal-rich compounds of Fe are left out in r²SCAN+U, and one of them might lower the mixture."]}, "run_times": {"this_property": ["Our DFT code, r²SCAN+U single point with Bader charges (14 atoms, 252 k-points, spin-polarised): 34 s on 16 vCPUs (AMD EPYC)."]}}